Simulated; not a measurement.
{"film": "amorphous In–Ga–Zn oxide (In:Ga:Zn = 1:3:2)", "defect": "one added H", "series": "Added H atoms in amorphous In–Ga–Zn oxide (In:Ga:Zn = 1:3:2), from site to site", "method": "Plane-wave PAW DFT in our DFT code, at the one k-point (¼, ¼, ¼) and at the film's own fixed lattice. r²SCAN found the structures, with the middle of a smooth cutoff at 330 eV in the searches and then at 540 eV. HSE06, DD-PBE0 and HISS are single points at those structures, at 510 eV. DD-PBE0 has 1/ε∞ = 0.294 of exact exchange, by the film's calculated ε∞, and HISS is a double range-separated hybrid. An even number of electrons was relaxed without spin, and then tested for a lower magnetic state in r²SCAN, but in the hybrids only at saddles with a narrow gap. \"HSE06, relaxed\" is no single point, but has each structure converged again in HSE06. At each charge DFT relaxed starting structures about the site, and for a full shell that stayed there a learned potential proposed more. The lowest form at the site was taken, which needn't be the lowest in the cell. Where hops were searched, it then settled, step by step, into any lower minimum that it reaches with its electrons kept, either over less than 0.2 eV or, if that minimum is no hop away, by a way no higher than its lowest hop. Values are for the settled form unless they say otherwise. H was searched throughout one sphere, of radius 3.5 Å about an O, so its forms lie at different places. At +1 it's a hydroxyl. At −1 it was searched as H⁻ on metal, and separately as a hydroxyl beside two electrons that metals trap within 4.2 Å of the H, and a level takes the lower of those in each method unless it says otherwise. That second search mostly began by drawing two metals together as the O between them made way. It had no learned potential, hops or settling, so how fast its form arises is unknown, and charge 0 wasn't started from it. A hop moves an O or H by over 1.5 Å to another site, or changes what an H is bonded to. It keeps any trapped electrons at every minimum and saddle on its way, and in r²SCAN has a barrier back of at least 0.15 eV. Its barrier is r²SCAN's highest saddle over the start, with no zero-point energy or correction for images. Where it has several, those within 0.1 eV of that one were tested too, and some lower ones, as where its prefactor is large. Its rate adds the waiting time over any of them that lengthens the wait by a quarter or more in some method. An untested one may still be the slowest. A rate is along that one way, and counts no time in any minimum but the start. A hop's end may fall further. A single hop may be undone, so these aren't the activation energies of diffusion. Climbing-image nudged elastic bands (NEBs) ran towards the likeliest neighbouring minima. A saddle was sought at each hump, and any that converged was relaxed down both sides, until saddles, or NEBs with no hump, joined the two ends, or a few rounds had run. The lowest hops found are given, with each sort of end in turn. Rates are from harmonic transition-state theory with quantum modes and no thermal expansion, times Skodje and Truhlar's tunnelling factor for a parabolic barrier. A prefactor is one saddle's rate divided by exp(−barrier/kT), so it includes the zero-point energy, which the barrier leaves out. Every method's rate has r²SCAN's prefactor, in which any other mode within 15 cm⁻¹ of zero counts as 15. The modes are the whole cell's, at the lower cutoff. Structures and charges are r²SCAN's. In, Ga and Zn count as bonded to O within 2.65, 2.35 and 2.5 Å, and to H within 2.45, 2.2 and 2.25. A bond to O is broken or made if it passes that by 0.15 Å on both sides. Coordinates are in Å from the O, the vacant site, the H or the middle of two H.", "film's_making": "The film is modelled by 8 cubic, periodic and stoichiometric cells of 168 atoms, with no surface and no hydrogen of their own. A learned potential cooled each from a melt, at 10 K/ps from 1,900 to 700 K, at no pressure. r²SCAN relaxed the cells to zero pressure, though a cube keeps a shear stress of about 1 GPa, and aged them: it put a vacancy (neutral, and +2) or a proton at each O, or a hydride beside each metal atom, relaxed, undid that and relaxed again, and kept any form that was over 0.04 eV lower with no O–O or metal–metal bond. A wider search can still find lower ones. A sputtered or ALD film isn't made so, and its structure may differ.", "known_errors": "At 34 sites r²SCAN's search was repeated with twice the effort and another seed. Of their 50 lowest barriers, 37 stayed within 0.05 eV. The rest moved by a median of 24%, and three several-fold, mostly as the defect began in another form. At the full cutoff and with opposite finite differences, 12 hops' r²SCAN prefactors moved by 0.08 of a decade (root mean square; 20%), but the harmonic approximation itself wasn't tested. Converged again in cells eight times as large, in r²SCAN at the lower cutoff, 61 barriers moved by 0.10 eV (root mean square; 12% of their mean), and most where the defect rearranges the film widely. Nine more had saddles whose filled level lay over r²SCAN's conduction edge or within 0.3 eV of it, and at least four of those ionised. Even with their electrons kept at the defect, the nine fell by 25% on average (17% in HSE06 at those structures), and two by over 75%. At the same structures, 31 r²SCAN barriers differed in VASP by 0.05 eV (root mean square; 6%). Against the RPA at the same structures, 36 barriers of defects with H were on average 12% lower in r²SCAN, and 7 to 8% in HSE06 and DD-PBE0, while HISS's scattered by 12%. For 24 of bare vacancies, the root mean square difference was 5% in HSE06 and DD-PBE0, 10% in r²SCAN and 14% in HISS. ", "lab_check": "We found no measurement of single hops in a film, or of H⁻'s, so only H⁺'s long-range diffusion was tested. For H⁺ in crystalline In₂O₃, HSE06's diffusivity at 450 °C was 6 times the measured one, within our bar of 30 times, but its activation energy was 44% (0.21 eV) too high, which misses our bar of 25%. In amorphous InGaZnO₄, HSE06's diffusivity (a geometric mean of eight cells) was off from four measured ones by a factor of 12 (from the logarithms' root mean square), within the bar of 30, being about 12 times too low at 100 °C and 19 times too high at 400. Its activation energy was 54% (0.44 eV) over the slope through those four, which misses the bar of 25%, and the other methods' were 46 to 68% over. The search was widened after the first comparison, in which HSE06 had a factor of 14 and 61%. The four are from one study, by way of a later paper's figure, of films rich in H whose ratio we took to be 1:1:1, and don't lie on one line: deuterium's slope up to 200 °C is 0.89 eV, and H's from 300 °C is 1.29. In crystalline ZnO, where we set no bar as measured slopes disagree, HSE06's diffusivity at 300 °C was about 85 times two measured ones, which traps may lower. Models of films' anneals and transistors' drift that were built on like calculations have missed their tests against measurements.", "cell": {"atoms": "In12 Ga36 Zn24 O96", "side_Å": 12.84, "film's_density_g/cm³": 5.48}, "site": "cell 8, site 108, an O that was chosen at random, apart from its cell's others", "charges": [{"charge": "+1", "start": {"hydrogen_is": "a hydroxyl", "hydrogen": [{"nearest_O_Å": 0.971, "next_O_Å": 2.04, "between_those_O_Å": 2.9, "nearest_O's_metals": "Ga at 1.91 Å (5 O), Zn at 2.07 Å (5 O)", "Bader_charge_e": 0.57}]}, "search": "19 relaxations at neighbouring places, 24 NEBs and 26 saddles", "hops": [{"hop": "the proton moves to another O", "saddles_on_the_way": 1, "H_moves_Å": [0.72], "film's_change": {"furthest_move": "Ga by 0.77 Å", "move_over_0.5_Å": "1 Ga and 1 Zn", "bonds_broken": "1 Ga–O and 1 Zn–O", "bonds_made": "2 Ga–O and 1 Zn–O"}, "saddle": {"its_unstable_mode_moves_most": "O", "hydrogen": [{"nearest_O_Å": 1.016, "next_O_Å": 1.7, "between_those_O_Å": 2.63, "nearest_O's_metals": "Ga at 1.93 Å (4 O), Ga at 2.07 Å (5 O), Zn at 2.22 Å (4 O)", "Bader_charge_e": 0.62}], "moving_O's_metals": "Ga at 1.88 Å (5 O), Zn at 1.97 Å (4 O)", "atoms_within_3.5_Å_of_the_moving_O_xyz": "O 0.00 0.00 0.00; H -0.16 1.65 -0.40; Ga 0.75 -0.77 -1.54; Zn 1.37 0.52 1.33; Ga -0.99 -2.27 0.39; O 0.44 -2.50 -0.68; O -0.34 2.61 -0.12; Ga -1.51 1.71 1.33; O 0.01 1.46 2.36; O -0.74 -0.72 -2.71; O 1.93 0.61 -2.19; O -2.81 1.22 0.07; O -2.73 -1.66 -0.34; O 2.66 1.78 0.32; O 3.07 -1.00 -0.49; O 2.29 -0.98 2.17; O -2.37 -0.02 2.35; O -0.80 -2.46 2.20", "imaginary_wavenumber_cm⁻¹": 115}, "end": {"hydrogen_is": "a hydroxyl", "hydrogen": [{"nearest_O_Å": 0.984, "next_O_Å": 1.95, "between_those_O_Å": 2.78, "nearest_O's_metals": "Ga at 1.94 Å (4 O), Ga at 2.07 Å (5 O), Zn at 2.40 Å (4 O)", "Bader_charge_e": 0.6}]}, "end_over_the_start_eV": {"r²SCAN": 0.8, "HSE06": 0.83, "DD-PBE0": 0.85, "HISS": 0.9, "HSE06, relaxed": 0.83}, "barrier_eV": {"r²SCAN": 0.97, "HSE06": 1.03, "DD-PBE0": 1.07, "HISS": 1.19, "HSE06, relaxed": 1.04}, "barrier's_range_across_methods": {"eV": 0.22, "percent_of_their_mean": 21}, "zero-point_change_eV": -0.05, "rates": {"100 °C": {"prefactor_THz": 18.0, "log10_of_the_rate_per_second": {"r²SCAN": 0.2, "HSE06": -0.7, "DD-PBE0": -1.3, "HISS": -2.8, "HSE06, relaxed": -0.7}, "range_in_decades": 3.0, "H's_rate_over_D's": 1.3}, "250 °C": {"prefactor_THz": 13.0, "log10_of_the_rate_per_second": {"r²SCAN": 3.8, "HSE06": 3.2, "DD-PBE0": 2.7, "HISS": 1.7, "HSE06, relaxed": 3.1}, "range_in_decades": 2.1, "H's_rate_over_D's": 1.2}, "400 °C": {"prefactor_THz": 10.0, "log10_of_the_rate_per_second": {"r²SCAN": 5.8, "HSE06": 5.3, "DD-PBE0": 5.0, "HISS": 4.1, "HSE06, relaxed": 5.3}, "range_in_decades": 1.6, "H's_rate_over_D's": 1.2}}}, {"hop": "the proton moves to another O", "saddles_on_the_way": 2, "H_moves_Å": [4.09], "film's_change": {"furthest_move": "Ga by 0.50 Å", "bonds_made": "1 Ga–O"}, "saddle": {"its_unstable_mode_moves_most": "H", "hydrogen": [{"nearest_O_Å": 1.137, "next_O_Å": 1.39, "between_those_O_Å": 2.5, "nearest_O's_metals": "Ga at 1.86 Å (4 O), Ga at 1.92 Å (4 O)", "Bader_charge_e": 0.62}], "atoms_within_3.5_Å_of_the_moving_H_xyz": "H 0.00 0.00 0.00; O -0.47 -0.85 0.59; O 0.42 0.85 -1.01; Ga -0.83 -1.76 -0.99; O 0.32 2.14 1.11; Zn 1.95 1.45 0.25; O 0.66 -1.68 -2.01; Ga -0.77 2.60 -0.32; Ga -1.61 -0.73 2.13; Ga 0.99 0.11 -2.64; O 2.67 -0.27 0.89; Ga -3.04 0.41 -0.43; O -2.48 -0.98 -1.66; O -2.80 0.45 1.41; O -2.27 1.87 -1.21", "imaginary_wavenumber_cm⁻¹": 701}, "end": {"hydrogen_is": "a hydroxyl", "hydrogen": [{"nearest_O_Å": 0.979, "next_O_Å": 2.03, "between_those_O_Å": 3.0, "nearest_O's_metals": "Ga at 1.91 Å (4 O), Ga at 1.98 Å (4 O)", "Bader_charge_e": 0.63}]}, "end_over_the_start_eV": {"r²SCAN": 0.69, "HSE06": 0.74, "DD-PBE0": 0.78, "HISS": 0.85, "HSE06, relaxed": 0.73}, "barrier_eV": {"r²SCAN": 1.06, "HSE06": 1.12, "DD-PBE0": 1.18, "HISS": 1.31, "HSE06, relaxed": 1.12}, "barrier's_range_across_methods": {"eV": 0.24, "percent_of_their_mean": 21}, "zero-point_change_eV": -0.16, "rates": {"100 °C": {"prefactor_THz": 3700.0, "log10_of_the_rate_per_second": {"r²SCAN": 1.2, "HSE06": 0.4, "DD-PBE0": -0.3, "HISS": -2.1, "HSE06, relaxed": 0.5}, "range_in_decades": 3.3, "H's_rate_over_D's": 4.0}, "250 °C": {"prefactor_THz": 1100.0, "log10_of_the_rate_per_second": {"r²SCAN": 4.8, "HSE06": 4.2, "DD-PBE0": 3.7, "HISS": 2.5, "HSE06, relaxed": 4.3}, "range_in_decades": 2.3, "H's_rate_over_D's": 2.7}, "400 °C": {"prefactor_THz": 550.0, "log10_of_the_rate_per_second": {"r²SCAN": 6.8, "HSE06": 6.4, "DD-PBE0": 5.9, "HISS": 5.0, "HSE06, relaxed": 6.4}, "range_in_decades": 1.8, "H's_rate_over_D's": 2.2}}}, {"hop": "the proton moves to another O", "saddles_on_the_way": 1, "H_moves_Å": [3.48], "film's_change": {"furthest_move": "O by 0.67 Å", "move_over_0.5_Å": "1 O", "bonds_broken": "1 Zn–O", "bonds_made": "1 Ga–O"}, "saddle": {"its_unstable_mode_moves_most": "H", "hydrogen": [{"nearest_O_Å": 1.23, "next_O_Å": 1.26, "between_those_O_Å": 2.48, "nearest_O's_metals": "Ga at 1.86 Å (4 O), Ga at 1.90 Å (4 O)", "Bader_charge_e": 0.6}], "atoms_within_3.5_Å_of_the_moving_H_xyz": "H 0.00 0.00 0.00; O -0.94 -0.05 0.80; O 0.83 -0.11 -0.95; Ga 0.08 -2.06 -0.93; Ga -2.26 -0.01 -0.51; O 0.99 1.93 0.91; Ga -0.36 2.47 -0.25; Zn 2.37 0.83 0.07; O 0.32 -2.45 0.88; Ga -0.70 -1.44 2.08; O -1.72 1.60 -1.21; O -1.72 -1.38 -1.70; Ga 1.73 -0.53 -2.81; O 1.51 -2.26 -2.06; O 3.32 -0.68 0.84", "imaginary_wavenumber_cm⁻¹": 1123}, "end": {"hydrogen_is": "a hydroxyl", "hydrogen": [{"nearest_O_Å": 0.994, "next_O_Å": 1.7, "between_those_O_Å": 2.69, "nearest_O's_metals": "Ga at 1.90 Å (4 O), Ga at 1.94 Å (4 O)", "Bader_charge_e": 0.62}]}, "end_over_the_start_eV": {"r²SCAN": 0.39, "HSE06": 0.4, "DD-PBE0": 0.42, "HISS": 0.49, "HSE06, relaxed": 0.4}, "barrier_eV": {"r²SCAN": 1.09, "HSE06": 1.13, "DD-PBE0": 1.18, "HISS": 1.29, "HSE06, relaxed": 1.13}, "barrier's_range_across_methods": {"eV": 0.2, "percent_of_their_mean": 17}, "zero-point_change_eV": -0.16, "rates": {"100 °C": {"prefactor_THz": 2800.0, "log10_of_the_rate_per_second": {"r²SCAN": 0.7, "HSE06": 0.2, "DD-PBE0": -0.4, "HISS": -2.0, "HSE06, relaxed": 0.2}, "range_in_decades": 2.7, "H's_rate_over_D's": 6.5}, "250 °C": {"prefactor_THz": 500.0, "log10_of_the_rate_per_second": {"r²SCAN": 4.2, "HSE06": 3.8, "DD-PBE0": 3.4, "HISS": 2.3, "HSE06, relaxed": 3.8}, "range_in_decades": 1.9, "H's_rate_over_D's": 3.5}, "400 °C": {"prefactor_THz": 220.0, "log10_of_the_rate_per_second": {"r²SCAN": 6.2, "HSE06": 5.9, "DD-PBE0": 5.5, "HISS": 4.7, "HSE06, relaxed": 5.9}, "range_in_decades": 1.5, "H's_rate_over_D's": 2.6}}}]}, {"charge": "−1", "start": {"hydrogen_is": "H on metal", "hydrogen": [{"nearest_O_Å": 2.339, "its_metals": "Zn at 1.56 Å (3 O), Ga at 1.92 Å (4 O)", "Bader_charge_e": -0.42}]}, "search": "22 relaxations at neighbouring places, 19 NEBs and 20 saddles", "ionising": "It can give electrons to the conduction band, as it becomes a hydroxyl. In r²SCAN the lowest such way found has its top 1.01 eV over the start. That is only an upper bound, and has no rate, since the band lies well over its true edge at this k-point.", "hops": [{"hop": "H moves among the metals", "saddles_on_the_way": 2, "at_the_highest": "a rearrangement on the way", "H_moves_Å": [2.75], "film's_change": {"furthest_move": "O by 1.13 Å", "move_over_0.5_Å": "3 O and 1 Ga", "bonds_broken": "1 Ga–O", "bonds_made": "2 Ga–O"}, "saddle": {"its_unstable_mode_moves_most": "H", "hydrogen": [{"nearest_O_Å": 2.388, "its_metals": "Zn at 1.67 Å (4 O), Ga at 2.03 Å (4 O)", "Bader_charge_e": -0.46}], "atoms_within_3.5_Å_of_the_moving_H_xyz": "H 0.00 0.00 0.00; Zn -0.64 0.04 1.54; Ga -1.24 0.47 -1.54; O -2.36 0.34 -0.10; O 2.27 -0.37 -1.03; O 0.00 1.75 -1.95; Zn 0.16 2.72 -0.02; O 0.98 -0.70 2.52; O 0.17 2.09 1.91; O -1.01 -1.07 -2.56; Zn 1.98 1.41 -1.84; O -1.63 -2.88 -0.37; Zn -3.03 -1.52 -0.22; O -2.15 -0.73 2.56; Ga 2.07 -1.72 -2.22; Ga 1.82 -2.31 1.88", "imaginary_wavenumber_cm⁻¹": 28}, "end": {"hydrogen_is": "H on metal", "hydrogen": [{"nearest_O_Å": 2.428, "its_metals": "Ga at 1.62 Å (3 O), Zn at 1.92 Å (4 O)", "Bader_charge_e": -0.43}]}, "end_over_the_start_eV": {"r²SCAN": 0.4, "HSE06": 0.46, "DD-PBE0": 0.49, "HISS": 0.62, "HSE06, relaxed": 0.46}, "barrier_eV": {"r²SCAN": 0.6, "HSE06": 0.64, "DD-PBE0": 0.67, "HISS": 0.82, "HSE06, relaxed": 0.65}, "barrier's_range_across_methods": {"eV": 0.22, "percent_of_their_mean": 33}, "zero-point_change_eV": -0.07, "rates": {"100 °C": {"prefactor_THz": 8.0, "log10_of_the_rate_per_second": {"r²SCAN": 4.8, "HSE06": 4.3, "DD-PBE0": 3.9, "HISS": 1.8, "HSE06, relaxed": 4.1}, "range_in_decades": 3.0, "H's_rate_over_D's": 1.3}, "250 °C": {"prefactor_THz": 5.3, "log10_of_the_rate_per_second": {"r²SCAN": 7.0, "HSE06": 6.6, "DD-PBE0": 6.3, "HISS": 4.8, "HSE06, relaxed": 6.5}, "range_in_decades": 2.1, "H's_rate_over_D's": 1.2}, "400 °C": {"prefactor_THz": 4.4, "log10_of_the_rate_per_second": {"r²SCAN": 8.2, "HSE06": 7.9, "DD-PBE0": 7.7, "HISS": 6.5, "HSE06, relaxed": 7.8}, "range_in_decades": 1.6, "H's_rate_over_D's": 1.1}}}, {"hop": "H moves among the metals", "saddles_on_the_way": 1, "H_moves_Å": [2.59], "film's_change": {"furthest_move": "O by 0.51 Å", "move_over_0.5_Å": "1 O", "bonds_broken": "1 Zn–O", "bonds_made": "1 Zn–O"}, "saddle": {"its_unstable_mode_moves_most": "H", "hydrogen": [{"nearest_O_Å": 2.318, "its_metals": "Zn at 1.73 Å (4 O), Zn at 2.24 Å (5 O)", "Bader_charge_e": -0.44}], "atoms_within_3.5_Å_of_the_moving_H_xyz": "H 0.00 0.00 0.00; Zn 0.79 -1.48 0.40; Zn -1.83 1.03 0.79; O 2.18 0.35 0.70; Zn 1.85 0.86 -1.24; O -1.42 1.60 -1.13; O 0.23 -2.19 -1.38; O -0.51 1.58 2.16; Ga 1.30 1.58 1.83; O -2.67 -0.83 -0.64; O -0.58 -2.54 1.37; Ga -2.14 0.22 -2.08; Ga 0.46 -1.34 -2.94", "imaginary_wavenumber_cm⁻¹": 379}, "end": {"hydrogen_is": "H on metal", "hydrogen": [{"nearest_O_Å": 2.512, "its_metals": "Zn at 1.75 Å (4 O), Zn at 1.77 Å (4 O)", "Bader_charge_e": -0.46}]}, "end_over_the_start_eV": {"r²SCAN": 0.49, "HSE06": 0.53, "DD-PBE0": 0.53, "HISS": 0.57, "HSE06, relaxed": 0.52}, "barrier_eV": {"r²SCAN": 0.82, "HSE06": 0.82, "DD-PBE0": 0.83, "HISS": 0.91, "HSE06, relaxed": 0.83}, "barrier's_range_across_methods": {"eV": 0.09, "percent_of_their_mean": 11}, "zero-point_change_eV": -0.08, "rates": {"100 °C": {"prefactor_THz": 100.0, "log10_of_the_rate_per_second": {"r²SCAN": 2.9, "HSE06": 2.9, "DD-PBE0": 2.7, "HISS": 1.7, "HSE06, relaxed": 2.9}, "range_in_decades": 1.2, "H's_rate_over_D's": 2.0}, "250 °C": {"prefactor_THz": 64.0, "log10_of_the_rate_per_second": {"r²SCAN": 5.9, "HSE06": 5.9, "DD-PBE0": 5.8, "HISS": 5.0, "HSE06, relaxed": 5.9}, "range_in_decades": 0.9, "H's_rate_over_D's": 1.7}, "400 °C": {"prefactor_THz": 51.0, "log10_of_the_rate_per_second": {"r²SCAN": 7.6, "HSE06": 7.5, "DD-PBE0": 7.5, "HISS": 6.9, "HSE06, relaxed": 7.5}, "range_in_decades": 0.7, "H's_rate_over_D's": 1.5}}}]}], "note_on_the_runs": "A run of rough relaxations has up to four, with the time of all and the steps of the longest.", "run_times": ["rough r²SCAN relaxations of a search, in our DFT code, 11 runs (169 atoms): 141 to 568 s each on 8 vCPUs (AMD EPYC).", "rough r²SCAN bands, with their saddles and descents, in our DFT code, 43 runs (169 atoms): 150 to 2,375 s each on 8 vCPUs (AMD EPYC, Intel Xeon).", "r²SCAN saddle search and single point, in our DFT code, 6 runs (169 atoms): 244 to 374 s each on 8 vCPUs (AMD EPYC, Intel Xeon).", "single points in HSE06, DD-PBE0, HISS, with the search for lower states, in our DFT code, 8 runs (169 atoms): 38 to 57 s each on one H200.", "HSE06 saddle search and single point, in our DFT code, 4 runs (169 atoms): 25 to 47 s each on one H200.", "r²SCAN relaxation and single point, in our DFT code, 5 runs (169 atoms): 188 to 271 s each on 8 vCPUs (AMD EPYC).", "HSE06 relaxation and single point, in our DFT code, 5 runs (169 atoms): 24 to 32 s each on one H200.", "the whole cell's rough r²SCAN force constants, by finite differences, in our DFT code, 7 runs (169 atoms): 177 to 219 s each on one H200.", "single points in HSE06, DD-PBE0, HISS, with the search for lower states, in our DFT code, 2 runs (169 atoms): 43 s each on one H100.", "HSE06 saddle search and single point, in our DFT code (169 atoms): 113 s on one H100."]}